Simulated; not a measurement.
{"formula": "LiNiPO4", "space_group": "Pnma", "property": "the electronic and static permittivities, Born charges and optical vibrations at Γ", "method": {"name": "the dielectric response, starting from the crystal as relaxed in HSE06", "program": "our DFT code", "run_in": "HSE06", "as_run": ["Our DFT code calculated the response to a field and the vibrations at Γ by perturbation theory in HSE06, for the relaxed crystal, in its magnetic order. The force constants come from a coarser k-mesh than usual, on which soft polar vibrations come out too soft."], "by_quantity": ["birefringence: HSE06, of the electrons alone, at long wavelengths; in size", "refractive index: HSE06, of the electrons alone, at long wavelengths"], "in_general": "Perturbation theory gives the electronic permittivity and, except in most magnets, the Born charges. Where it can't take the ground state's functional, another stands in. Harmonic vibrations give the ions' part. Against measurements, r²SCAN's electronic permittivity was typically 5% off (HSE06's 2%), at worst 31% high or 66% low, and the top frequency 3%. Across 120 crystals, r²SCAN's static permittivity was typically 4% off below 20, and 21% above. Our DFT code gives the electrons' response and force constants. A repeat uses VASP. Our own scripts take slopes where runs give only forces or Berry phases, impose symmetry and sum rules, find the modes, and apply Gonze and Lee's formulas."}, "notes": ["Our DFT code calculated the response to a field and the vibrations at Γ by perturbation theory in HSE06, for the relaxed crystal, in its magnetic order. The force constants come from a coarser k-mesh than usual, on which soft polar vibrations come out too soft."], "structure": {"cell": {"a": 10.054, "b": 5.862, "c": 4.676}, "sites": [["Li", "4a", 0, 0, 0], ["Ni", "4c", 0.225, 0.25, 0.4844], ["P", "4c", 0.4059, 0.25, 0.9177], ["O", "4c", 0.0485, 0.25, 0.7011], ["O", "4c", 0.4006, 0.25, 0.2425], ["O", "8d", 0.1653, 0.5424, 0.2772]], "relaxed_in": "HSE06", "starting_structure": "a measured one from the Crystallography Open Database"}, "values": {"electronic_permittivity": 2.97, "static_permittivity": 7.6, "refractive_index": 1.724, "birefringence": 0.024, "lowest_optical_vibration_at_Γ_in_cm⁻¹": 110, "highest_vibration_at_Γ_without_the_longitudinal_shift_in_cm⁻¹": 1159, "highest_vibration_at_Γ_with_the_longitudinal_shift_in_cm⁻¹": 1194}, "notes_on_the_results": {"notes": ["Electronic permittivity ε∞, with the ions held: 3.01 along a, 2.93 along b and 2.97 along c, with a mean of 2.97. Well below the gap and above the vibrations, the mean gives a refractive index of 1.724, and the birefringence is 0.024.", "Born charges in e, as means over directions: Li +1.12 (principal values +0.85, +1.18 and +1.34), Ni +2.23, P +3.47, O1 −1.70 (principal values −2.52, −1.34 and −1.24), O2 −1.67 (principal values −2.52, −1.33 and −1.16), O3 −1.72 (principal values −2.31, −1.71 and −1.15).", "Static permittivity, with the ions free and the cell held: 7.83 along a, 7.63 along b and 7.39 along c, with a mean of 7.62. Of the 4.64 that the ions add to the mean, 0.96 comes from the vibration at 255 cm⁻¹ (kinetic energy 55% Li, 21% O and 15% Ni), 0.65 from that at 206 cm⁻¹ (57% Li, 22% O and 16% Ni) and 0.50 from that at 359 cm⁻¹ (47% Li and 43% O). The polar vibrations' mean frequency, weighted by what each adds and taken over inverse squares, is 296 cm⁻¹.", "Optical vibrations at Γ, without the longitudinal shift, run from 110 to 1159 cm⁻¹, and number 81. The lowest one's kinetic energy is 53% Ni, 35% O and 12% P, and the highest one's 56% O and 42% P. With the field that a long polar wave brings, the highest frequency in any direction is 1194 cm⁻¹."]}, "run_times": {"this_calculation": ["Our DFT code, HSE06 DFPT Γ-point phonons with their ground state (28 atoms, 18 k-points, spin-polarised): 64 min on 32 vCPUs (AMD EPYC).", "Our DFT code, HSE06 single point (28 atoms, 12 k-points, spin-polarised): 32 s on 16 vCPUs (AMD EPYC).", "Our DFT code, HSE06 DFPT permittivity and Born charges with their ground state (28 atoms, 12 k-points, spin-polarised): 17 min on 16 vCPUs (Intel Xeon).", "Together these used 39 vCPU-hours."]}}